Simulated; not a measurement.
{"formula": "CdZnTe2", "space_group": "I-42d", "property": "point defect", "of": {"defect": "interstitial H"}, "method": {"name": "HSE06 supercell at one k-point, with the atoms held where r²SCAN+rVV10 left them after a search in PBEsol, and corrected for its size", "program": "VASP 6.6.1, with our DFT code for the band gap and the permittivities, and pydefect 0.10.1 for the correction", "known_error": "Hydrogen's levels were 0.09 eV from measured ones on average in eight semiconductors."}, "notes": ["Charges from +1 to −1 were calculated, in a supercell of 48 atoms whose images lie 11.8 Å apart. There, at one mean-value k-point, away from Γ, VASP relaxed ten defect structures with PBEsol, and then, with r²SCAN+rVV10, the best at each charge that the defect held. A relaxation stops, often at its first step in the second functional, once it is predicted to gain under 4 meV more in the first or 8 meV in the second, and that gain is counted. One that runs out of steps may have up to 50 meV left. The size correction (after Kumagai and Oba) uses a static permittivity of 10.4 to 10.6 by axis.", "Only its likeliest places were calculated, so a lower one may have been missed. Only the nearest neighbours are listed, so longer bonds may be left out.", "The remaining notes are on the crystal's structure and ground state.", "Only estimates put some other structures of this formula higher, so one may still be lower. They rest partly on a stored DFT result in VASP's r²SCAN+rVV10, shifted by a fit to the scale of our DFT code's r²SCAN+rVV10, and partly on a structure that a learned potential relaxed, and DFT didn't.", "The gap in r²SCAN+rVV10 is typically 20 to 30% too narrow, by our tests.", "With spin–orbit coupling a gap in r²SCAN+rVV10 is usually too narrow, so it needn't be nearer the real one than the gap without."], "structure": {"cell": {"a": 6.321, "c": 12.476}, "sites": [["Cd", "4a", 0, 0, 0], ["Zn", "4b", 0, 0, 0.5], ["Te", "8d", 0.2745, 0.25, 0.125]], "relaxed_in": "r²SCAN+rVV10", "starting_structure": "a calculated one from the Materials Project"}, "values": {"host_band_gap_eV": 1.88, "stable_charges": [1, -1], "transition_levels": [{"charges": "+1/-1", "above_valence_band_eV": 1.15, "below_conduction_band_eV": 0.73}]}, "ground_state": {"method": "r²SCAN+rVV10", "program": "our DFT code", "energy_above_hull_meV_per_atom": 4, "magnetic_order": "none"}, "notes_on_the_results": {"notes": ["VASP then ran HSE06 on four of the defect's structures and on the perfect cell, with the atoms held. Those are the states that were stable in r²SCAN or might become so, and the hybrid hasn't tested any other charge. The valence-band top is the perfect cell's highest level, moved by r²SCAN's step from its k-point to the true top, and the gap of 1.9 eV is HSE06's by our DFT code. These values leave out spin–orbit coupling, which narrows the ground state's gap by 0.26 eV.", "As the Fermi level rises through the gap, the defect's charge goes from +1 to −1. (+1/−1) lies 1.15 eV above the valence-band top and 0.73 eV below the conduction-band bottom. It takes more than one electron at once (negative U), and there the charge 0 lies 0.52 eV higher.", "Counting from the valence-band top, the study from r²SCAN+rVV10's energies, in the same gap, has (+1/−1) at 1.00 eV.", "At a charge of +1, it has 1 Te at 1.70 Å and 1 Zn at 2.01 Å. At a charge of −1, it has 1 Zn at 1.63 Å, and one Zn atom has moved 1.3 Å towards it."]}, "run_times": {"this_property": ["Our DFT code, r²SCAN single point, 2 runs (8 atoms): 7 s (36 k-points) and 10 s (147 k-points) on 4 vCPUs (AMD EPYC).", "Our DFT code, r²SCAN single point with band energies, 3 runs (8 atoms): from 8 s (36 k-points, bands at 3 k-points) to 14 s (36 k-points, bands at 39 k-points) on 4 vCPUs, summing to 34 s.", "Our DFT code, HSE06 single point (8 atoms, 75 k-points): 38 s on 16 vCPUs (AMD EPYC).", "Our DFT code, r²SCAN DFPT Γ-point phonons, permittivity and Born charges with their ground state (8 atoms, 5×5×5 k-mesh, 7×7×7 k-mesh for the density and further k-points of its own for the field's response): 1.8 min on 16 vCPUs (AMD EPYC).", "pydefect, finite-size charge corrections, 17 runs: 2 to 3 s each on 4 vCPUs, summing to 36 s.", "Its runs, timed or not, include those on the perfect crystal, and the semilocal search for the defect's structures."]}}